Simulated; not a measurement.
{"formula": "FeBO3", "space_group": "P2_1/c", "property": "altermagnetism and spin splitting", "method": {"name": "r²SCAN+U (U = 2.5 eV on Fe)", "program": "dft", "known_error": "Its classing of a given order agreed with a second analysis for all 137 antiferromagnets in our tests, so it is as sure as the calculated order and structure."}, "notes": ["The remaining notes are on the crystal's structure and ground state.", "In our tests on oxides, the gap in r²SCAN with a U missed measured ones by 0.5 eV on average, and was about as often too wide as too narrow.", "r²SCAN+U can choose the wrong magnetic order, or give one to a crystal that really has none."], "values": {"is_altermagnet": false, "largest_spin_moment_within_a_sphere_μB": 3.86, "best_other_order_less_best_altermagnet_meV_per_magnetic_atom": -1.5}, "measured": ["Measured on FeBO3 (R-3c): ordered moment 4.7 μB (for Fe, 77 K)."], "structure": {"cell": {"a": 4.668, "b": 5.019, "c": 10.22, "beta": 113.84}, "sites": [["Fe", "4e", 0.1977, 0.1414, 0.217], ["B", "4e", 0.1096, 0.5928, 0.096], ["O", "4e", 0.018, 0.207, 0.8415], ["O", "4e", 0.101, 0.656, 0.9538], ["O", "4e", 0.4023, 0.0197, 0.6964]], "relaxed_in": "r²SCAN+U (U = 2.5 eV on Fe)", "starting_structure": "a calculated one from the Alexandria database"}, "ground_state": {"method": "r²SCAN+U", "program": "dft", "energy_above_hull_meV_per_atom": 132, "magnetic_order": "antiferromagnetic"}, "notes_on_the_results": {"notes": ["In the calculated order, spins are opposed in all of the Fe–Fe pairs at 3.34 Å and in all at 3.63 Å. The real crystal's pattern can be another.", "It isn't an altermagnet, since an inversion takes one spin's atoms to the other's, which makes the two spins' bands the same at every k-point. Of the orders that were searched, the best altermagnet lies 1.5 meV per Fe higher. That compares the best order of each sort on the structure and k-points of the search's rougher runs, and so leaves out what each gains by relaxing.", "The remaining notes are on the crystal's structure and ground state.", "The crystal lies 132 meV per atom above another structure of this formula, a measured one (COD 1511131) in space group R-3c."]}}